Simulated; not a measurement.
{"formula": "Mg2WMoO6", "space_group": "P2_1/c", "property": "relaxed structure and formation energy", "method": {"name": "r²SCAN+U (U = 3 eV on W and 2.7 eV on Mo)", "program": "dft", "known_error": "On oxides and halides with a U in our tests, it missed measured formation enthalpies by 0.03 eV per atom and volumes by 1% on average. Its competing phases and elements may have used any of our builds. Put on one zero, their energies agreed within 0.13 meV per atom in nine of ten, but about one magnetic run in fifty ended in another state."}, "notes": ["A learned potential took the relaxation's first steps, and DFT finished it. No distortion of lower symmetry was looked for, except any that an order of spins or orbitals brings, so the crystal may be unstable against one.", "The values with spin–orbit coupling rest on a further run, with no atom moved and the spins started along c. All the others leave it out.", "The hull is built from a list of measured and predicted phases of these elements, in the same method. Most of those were relaxed by a learned potential and then loosely by DFT, which in a few left the potential's cell as it was.", "The energies of the metals with a U, and of O₂, F₂ and Cl₂, each have a shift that is fitted to measured formation enthalpies.", "A label such as O1 counts that element's sites, in the structure's order.", "The formation energy is relative to hcp Mg, W's fitted energy, Mo's fitted energy and O₂'s fitted energy.", "The formation energy isn't corrected for spin–orbit coupling.", "The gap in r²SCAN+U may be too narrow, but a U on Mo or W can also open a gap in a crystal that is really a metal.", "The magnetic orders were compared without spin–orbit coupling, which is strong on W, and can change which is lowest.", "r²SCAN+U can choose the wrong magnetic order, or give one to a crystal that really has none."], "caution": "Some of these results are doubtful; see the notes after them.", "values": {"formation_energy_eV_per_atom": -2.412, "energy_above_hull_meV_per_atom": 83, "band_gap_eV": 1.49, "gap_is_direct": true, "least_direct_gap_eV": 1.49, "density_g_per_cm3": 6.52, "volume_Å3_per_atom": 10.81, "magnetic_order": "ferromagnetic", "kind_of_order_is_decided_in_this_method": true, "net_moment_μB_per_formula_unit": 4.0, "band_gap_with_spin_orbit_eV": 1.49, "dimensions_of_bonding": 3, "is_polar": false, "nearest_neighbours_Å": {"W–O": 1.92, "Mg–O": 2.02, "Mo–O": 2.1}, "neighbours": {"Mg": "8 O (4 at 2.02 to 2.07 and 4 at 2.55 to 2.84 Å)", "W": "6 O (2 at 1.92, 2 at 2.00 and 2 at 2.03 Å) [WO₆ octahedron, angles 86 to 94°]", "Mo": "6 O (2 at 2.10, 2 at 2.13 and 2 at 2.16 Å) [MoO₆ octahedron, angles 81 to 99°]", "O1": "1 W at 2.00 Å, 3 Mg (1 at 2.02, 1 at 2.66 and 1 at 2.83 Å) and 1 Mo at 2.13 Å", "O2": "1 W at 1.92 Å, 3 Mg (1 at 2.04, 1 at 2.55 and 1 at 2.84 Å) and 1 Mo at 2.10 Å", "O3": "2 Mg at 2.03 and 2.07 Å, 1 W at 2.03 Å and 1 Mo at 2.16 Å"}, "shortest_distances_of_other_pairs_Å": {"Mg–Mo": 3.11, "Mg–W": 3.18, "Mg–Mg": 3.68, "W–Mo": 3.75}, "lowest_mixture_of_other_formulas": [{"formula": "MgWO4", "space_group": "P2/c", "share_of_atoms": 0.5, "formation_energy_eV_per_atom": -2.603, "structure_is_from": "the Materials Project"}, {"formula": "MgMo2O4", "space_group": "Fd-3m", "share_of_atoms": 0.35, "formation_energy_eV_per_atom": -2.25, "structure_is_from": "the Materials Project"}, {"formula": "MgO", "space_group": "Fm-3m", "share_of_atoms": 0.133, "formation_energy_eV_per_atom": -3.047, "structure_is_from": "the Materials Project"}, {"formula": "W", "share_of_atoms": 0.017}], "energy_above_that_mixture_meV_per_atom": 83}, "structure": {"cell": {"a": 5.242, "b": 5.377, "c": 9.264, "beta": 124.12}, "sites": [["Mg", "4e", 0.2685, 0.0354, 0.7583], ["W", "2a", 0, 0, 0], ["Mo", "2d", 0.5, 0, 0.5], ["O", "4e", 0.081, 0.1844, 0.4189], ["O", "4e", 0.2612, 0.6618, 0.4444], ["O", "4e", 0.3674, 0.098, 0.2407]], "relaxed_in": "r²SCAN+U (U = 3 eV on W and 2.7 eV on Mo)", "before_relaxation": {"source": "a calculated one from the Alexandria database", "space_group": "P2_1/c", "cell": {"a": 5.333, "b": 5.449, "c": 9.426, "beta": 124.17}, "sites": [["Mg", "4e", 0.2695, 0.0335, 0.7577], ["W", "2a", 0, 0, 0], ["Mo", "2d", 0.5, 0, 0.5], ["O", "4e", 0.0793, 0.1825, 0.4194], ["O", "4e", 0.2621, 0.6602, 0.443], ["O", "4e", 0.367, 0.0981, 0.2406]]}}, "notes_on_the_results": {"notes": ["Through its 8 O, Mg shares faces with 1 W and 1 Mo, edges with 4 Mg, 2 W and 2 Mo, and corners with 6 Mg, 1 W and 1 Mo. Through its 6 O, W shares faces with 2 Mg, edges with 4 Mg, and corners with 2 Mg and 6 Mo. Through its 6 O, Mo shares faces with 2 Mg, edges with 4 Mg, and corners with 2 Mg and 6 W.", "Another structure of this formula, one from the Materials Project in space group P1, lies 24 meV per atom below the crystal. That structure has a formation energy of −2.436 eV per atom and 11.0 Å³ per atom, and is listed with 10 atoms in its primitive cell. On its own mesh of k-points, that structure's gap is 1.7 eV in r²SCAN+U (a full calculation may find another magnetic order, and a gap that differs by about 1 eV).", "The lowest calculated mixture of competing phases rests on the fitted energy of W, with which that metal's compounds are usually off by 0.1 eV for each of its atoms, and seldom by over 0.3. Alloys and other metal-rich compounds of W are left out in r²SCAN+U, and one of them might lower the mixture.", "Occupations of the d shells' natural orbitals, out of 1 for each spin, with U = 2.7 eV on Mo and 3 eV on W: W, majority 0.97, 0.38, 0.37, 0.34, 0.32 and minority 0.36, 0.35, 0.26, 0.24, 0.18; Mo, majority 0.98 × 2, 0.96, 0.32, 0.30 and minority 0.25 × 2, 0.12, 0.10, 0.09.", "The electrons with a U may settle in several states, and this is the lowest that a search found in this cell.", "The band gap is direct, at the zone-boundary point k = (0.5, 0, 0). Both edges of the gap belong to the majority spin. Here k is in the reciprocal axes of the conventional cell."]}, "run_times": {"relaxation_and_ground_state": ["The learned potential PET-MAD, first guess at the structure, which DFT may not use (20 atoms): 23 s on 4 vCPUs (AMD EPYC).", "r²SCAN+U single point, 8 runs (20 atoms): from 14 s (24 k-points, spin-polarised, light settings) to 24 s (48 k-points, spin-polarised) on 4 vCPUs (AMD EPYC), summing to 2.6 min.", "r²SCAN+U single point, 18 runs (spin-polarised): from 7 s (20 atoms, 48 k-points, light settings) to 54 s (40 atoms, 100 k-points) on 16 vCPUs (AMD EPYC), summing to 5.9 min.", "r²SCAN+U search for the lowest filling of the orbitals, 2 runs (20 atoms, 12 k-points, spin-polarised, light settings): 14 s to 3.5 min each on 4 vCPUs (AMD EPYC).", "r²SCAN+U relaxation, 3 runs (spin-polarised): from 24 s (20 atoms, 96 k-points, 7 steps) to 33 s (40 atoms, 24 k-points, 5 steps) on 16 vCPUs (AMD EPYC), summing to 84 s.", "r²SCAN+U single point with band energies, 4 runs (20 atoms, spin-polarised): from 11 s (36 k-points, bands at 18 k-points) to 28 s (200 k-points, bands at 96 k-points) on 16 vCPUs (AMD EPYC), summing to 77 s.", "r²SCAN+U+SOC single point with band energies (20 atoms, 36 k-points, bands at 18 k-points): 29 s on 16 vCPUs (AMD EPYC).", "Together these used 2.9 vCPU-hours."]}}